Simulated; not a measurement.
{"material": "Ta(110) on Mg-ended MgB₂(0001) (aluminium diboride structure)", "family": "metal films on ceramics with which they would react", "design": {"metal": "Ta(110)", "substrate": "MgB2(0001):Mg"}, "interface": "Ta(110) on Mg-ended MgB₂(0001) (aluminium diboride structure)", "metal_structure": "bcc", "model": "A clean film on a clean face, at 0 K. It is strained to a common cell with at least six of its atoms to a layer, and never to a smaller one or a multiple of that, even where the two lattices match, so it usually meets the face at many different sites. The work of adhesion is the work to part them, or twice the metal's surface energy if that is less. The contact angle follows from it by the Young–Dupré equation.", "method": "r²SCAN+rVV10 with PAW at 450 eV, in the DFT code. The learned potential PET-MAD searched for the face's reconstruction and the film's placing, and DFT relaxed the lowest that it found, with the ceramic's lower half held and the film's outer layers rigid. There is no dipole correction. Each material's crystal and surface energy, and an insulator's band edges, were calculated once beforehand, and aren't among this design's timed runs.", "check_against_measurements": {"summary": "This method failed its check. On 45 pairs that would react, changes in the work of adhesion were 1.3 J/m² from those of liquid drops, mostly read at second hand, where 0.45 was allowed and predicting none gives 0.94. Under half of the large changes had the right sign. The drops' works were divided by 0.78, for temperature. A real drop lies on the products of its reaction, while this film lies on the unreacted crystal. The angle was not scored, and the height and any barrier are unchecked.", "properties": {}}, "warnings": ["This face's ending names its highest atoms, or an ionic crystal's highest cation, which needn't make up its whole outer plane."], "work_of_adhesion_J_per_m2": 3.25, "work_to_part_J_per_m2": 3.25, "work_to_part_before_sides_relax_J_per_m2": 3.29, "work_to_part_by_PET_MAD_J_per_m2": 2.75, "given_back_as_sides_relax_J_per_m2": {"film": 0.03, "ceramic": 0.01}, "contact_angle_degrees": 82, "metal_surface_energy_J_per_m2": 2.86, "ceramic_surface_energy_mean_of_both_faces_J_per_m2": 2.31, "first_layer_above_highest_ceramic_atom_angstrom": 2.62, "first_layer_to_nearest_ceramic_atom": {"Ta–Mg": {"least_angstrom": 3.01, "mean_angstrom": 3.03, "film_atoms": 11, "film_atoms_near_the_least": 11, "near_means_within_angstrom": 0.35}, "Ta–B": {"least_angstrom": 4.34, "mean_angstrom": 4.37, "film_atoms": 11, "film_atoms_near_the_least": 11, "near_means_within_angstrom": 0.35}}, "in_the_top_angstrom_of_a_cell_of_the_bare_face": "1 Mg", "area_angstrom2": 81.5, "film_principal_strains": [-0.0077, -0.0278], "angle_as_laid_between_film_shortest_in_plane_bond_and_face_shortest_repeat_degrees": 0.0, "k_mesh": [5, 2, 1], "crystals": ["MgB₂ is indexed in P6/mmm, with a = 3.067 Å, c = 3.504 Å, as DFT relaxed it. It started from the Crystallography Open Database's entry 1000026, which PET-MAD relaxed first."], "structure_relaxed_by_PET_MAD": {"cell_angstrom": [[4.601, -2.657, 0.0], [7.669, 13.283, 0.0], [0.0, 0.0, 29.346]], "elements": ["Mg", "Mg", "Mg", "Mg", "Mg", "Mg", "Mg", "Mg", "Mg", "Mg", "B", "B", "B", "B", "B", "B", "B", "B", "B", "B", "B", "B", "B", "B", "B", "B", "B", "B", "B", "B", "Mg", "Mg", "Mg", "Mg", "Mg", "Mg", "Mg", "Mg", "Mg", "Mg", "B", "B", "B", "B", "B", "B", "B", "B", "B", "B", "B", "B", "B", "B", "B", "B", "B", "B", "B", "B", "Mg", "Mg", "Mg", "Mg", "Mg", "Mg", "Mg", "Mg", "Mg", "Mg", "B", "B", "B", "B", "B", "B", "B", "B", "B", "B", "B", "B", "B", "B", "B", "B", "B", "B", "B", "B", "Ta", "Ta", "Ta", "Ta", "Ta", "Ta", "Ta", "Ta", "Ta", "Ta", "Ta", "Ta", "Ta", "Ta", "Ta", "Ta", "Ta", "Ta", "Ta", "Ta", "Ta", "Ta", "Ta", "Ta", "Ta", "Ta", "Ta", "Ta", "Ta", "Ta", "Ta", "Ta", "Ta", "Ta", "Ta", "Ta", "Ta", "Ta", "Ta", "Ta", "Ta", "Ta", "Ta", "Ta"], "positions_angstrom": [[6.16, 10.608, 14.191], [9.186, 10.64, 14.188], [4.693, 7.906, 14.168], [7.733, 7.921, 14.181], [3.105, 5.292, 14.122], [6.222, 5.259, 14.144], [1.457, 2.705, 14.136], [4.566, 2.674, 14.117], [7.615, 13.326, 14.174], [2.988, 0.056, 14.159], [7.705, 6.18, 12.446], [6.164, 8.842, 12.461], [6.146, 3.535, 12.428], [4.632, 6.183, 12.433], [4.574, 0.9, 12.437], [3.055, 3.547, 12.427], [10.715, 11.528, 12.465], [1.504, 0.905, 12.452], [9.216, 8.851, 12.47], [7.663, 11.519, 12.471], [9.229, 7.068, 12.466], [7.679, 9.734, 12.471], [7.7, 4.413, 12.437], [6.17, 7.065, 12.453], [6.128, 1.779, 12.428], [4.618, 4.424, 12.427], [4.57, -0.867, 12.444], [3.041, 1.787, 12.432], [10.728, 9.745, 12.468], [1.51, -0.871, 12.459], [6.14, 10.626, 10.72], [9.199, 10.629, 10.72], [4.617, 7.966, 10.71], [7.68, 7.967, 10.717], [3.073, 5.313, 10.701], [6.148, 5.31, 10.705], [1.521, 2.662, 10.704], [4.597, 2.66, 10.701], [-0.01, 0.005, 10.716], [3.053, 0.006, 10.71], [7.669, 6.199, 8.992], [6.135, 8.855, 8.992], [6.135, 3.542, 8.992], [4.601, 6.199, 8.992], [4.601, 0.886, 8.992], [3.068, 3.542, 8.992], [3.068, -1.771, 8.992], [1.534, 0.886, 8.992], [9.202, 8.855, 8.992], [7.669, 11.512, 8.992], [9.202, 7.084, 8.992], [7.669, 9.741, 8.992], [7.669, 4.428, 8.992], [6.135, 7.084, 8.992], [6.135, 1.771, 8.992], [4.601, 4.428, 8.992], [4.601, -0.886, 8.992], [3.068, 1.771, 8.992], [10.736, 9.741, 8.992], [1.534, -0.886, 8.992], [6.141, 10.625, 7.206], [9.208, 10.625, 7.206], [4.607, 7.968, 7.206], [7.675, 7.968, 7.206], [3.073, 5.312, 7.206], [6.141, 5.312, 7.206], [1.54, 2.655, 7.206], [4.607, 2.655, 7.206], [0.006, -0.001, 7.206], [3.073, -0.001, 7.206], [7.671, 6.194, 5.5], [6.137, 8.85, 5.5], [6.137, 3.537, 5.5], [4.603, 6.194, 5.5], [4.603, 0.88, 5.5], [3.069, 3.537, 5.5], [10.738, 11.507, 5.5], [1.536, 0.88, 5.5], [9.204, 8.85, 5.5], [7.671, 11.507, 5.5], [9.217, 7.087, 5.5], [7.684, 9.744, 5.5], [7.684, 4.431, 5.5], [6.15, 7.087, 5.5], [6.15, 1.774, 5.5], [4.616, 4.431, 5.5], [4.616, -0.882, 5.5], [3.082, 1.774, 5.5], [10.751, 9.744, 5.5], [1.548, -0.882, 5.5], [10.741, 4.046, 16.731], [7.954, 4.039, 16.724], [9.801, 1.346, 16.721], [11.755, 6.664, 16.746], [8.945, 6.69, 16.739], [12.773, 9.266, 16.744], [9.962, 9.293, 16.752], [13.793, 11.884, 16.727], [15.587, 9.241, 16.735], [14.732, 14.582, 16.722], [16.58, 11.89, 16.722], [11.681, 2.664, 19.087], [8.903, 2.659, 19.082], [6.13, 2.65, 19.08], [12.664, 5.316, 19.098], [9.868, 5.32, 19.093], [13.667, 7.962, 19.1], [10.864, 7.967, 19.101], [14.663, 10.608, 19.09], [11.867, 10.612, 19.096], [15.628, 13.268, 19.081], [12.85, 13.264, 19.085], [10.798, 3.979, 21.516], [8.009, 3.979, 21.516], [9.822, 1.322, 21.516], [11.774, 6.635, 21.516], [8.986, 6.635, 21.516], [12.75, 9.292, 21.516], [9.962, 9.292, 21.516], [13.726, 11.948, 21.516], [15.539, 9.292, 21.516], [14.702, 14.605, 21.516], [16.515, 11.948, 21.516], [11.704, 2.65, 23.846], [8.916, 2.65, 23.846], [6.127, 2.65, 23.846], [12.68, 5.307, 23.846], [9.892, 5.307, 23.846], [13.656, 7.963, 23.846], [10.868, 7.963, 23.846], [14.632, 10.62, 23.846], [11.844, 10.62, 23.846], [15.608, 13.276, 23.846], [12.82, 13.276, 23.846]]}, "structure_relaxed_by_DFT": {"cell_angstrom": [[4.601, -2.657, 0.0], [7.669, 13.283, 0.0], [0.0, 0.0, 29.346]], "elements": ["Mg", "Mg", "Mg", "Mg", "Mg", "Mg", "Mg", "Mg", "Mg", "Mg", "B", "B", "B", "B", "B", "B", "B", "B", "B", "B", "B", "B", "B", "B", "B", "B", "B", "B", "B", "B", "Mg", "Mg", "Mg", "Mg", "Mg", "Mg", "Mg", "Mg", "Mg", "Mg", "B", "B", "B", "B", "B", "B", "B", "B", "B", "B", "B", "B", "B", "B", "B", "B", "B", "B", "B", "B", "Mg", "Mg", "Mg", "Mg", "Mg", "Mg", "Mg", "Mg", "Mg", "Mg", "B", "B", "B", "B", "B", "B", "B", "B", "B", "B", "B", "B", "B", "B", "B", "B", "B", "B", "B", "B", "Ta", "Ta", "Ta", "Ta", "Ta", "Ta", "Ta", "Ta", "Ta", "Ta", "Ta", "Ta", "Ta", "Ta", "Ta", "Ta", "Ta", "Ta", "Ta", "Ta", "Ta", "Ta", "Ta", "Ta", "Ta", "Ta", "Ta", "Ta", "Ta", "Ta", "Ta", "Ta", "Ta", "Ta", "Ta", "Ta", "Ta", "Ta", "Ta", "Ta", "Ta", "Ta", "Ta", "Ta"], "positions_angstrom": [[6.15, 10.613, 14.181], [9.187, 10.637, 14.181], [4.663, 7.926, 14.165], [7.713, 7.936, 14.176], [3.093, 5.297, 14.132], [6.193, 5.276, 14.148], [1.478, 2.69, 14.147], [4.579, 2.668, 14.132], [7.624, 13.314, 14.176], [3.006, 0.04, 14.164], [7.694, 6.184, 12.473], [6.156, 8.844, 12.482], [6.142, 3.534, 12.462], [4.622, 6.185, 12.465], [4.58, 0.894, 12.469], [3.057, 3.543, 12.462], [10.72, 11.522, 12.486], [1.511, 0.897, 12.479], [9.213, 8.851, 12.487], [7.665, 11.516, 12.489], [9.219, 7.071, 12.486], [7.672, 9.734, 12.489], [7.691, 4.416, 12.469], [6.158, 7.069, 12.478], [6.13, 1.775, 12.462], [4.613, 4.424, 12.462], [4.576, -0.874, 12.474], [3.048, 1.781, 12.465], [10.726, 9.742, 12.487], [1.513, -0.877, 12.481], [6.138, 10.624, 10.735], [9.199, 10.626, 10.735], [4.612, 7.965, 10.729], [7.677, 7.966, 10.733], [3.071, 5.311, 10.723], [6.144, 5.309, 10.725], [1.525, 2.659, 10.725], [4.598, 2.657, 10.723], [-0.008, 0.002, 10.733], [3.057, 0.003, 10.729], [7.669, 6.199, 8.992], [6.135, 8.855, 8.992], [6.135, 3.542, 8.992], [4.601, 6.199, 8.992], [4.601, 0.886, 8.992], [3.068, 3.542, 8.992], [3.068, -1.771, 8.992], [1.534, 0.886, 8.992], [9.202, 8.855, 8.992], [7.669, 11.512, 8.992], [9.202, 7.084, 8.992], [7.669, 9.741, 8.992], [7.669, 4.428, 8.992], [6.135, 7.084, 8.992], [6.135, 1.771, 8.992], [4.601, 4.428, 8.992], [4.601, -0.886, 8.992], [3.068, 1.771, 8.992], [10.736, 9.741, 8.992], [1.534, -0.886, 8.992], [6.141, 10.625, 7.206], [9.208, 10.625, 7.206], [4.607, 7.968, 7.206], [7.675, 7.968, 7.206], [3.073, 5.312, 7.206], [6.141, 5.312, 7.206], [1.54, 2.655, 7.206], [4.607, 2.655, 7.206], [0.006, -0.001, 7.206], [3.073, -0.001, 7.206], [7.671, 6.194, 5.5], [6.137, 8.85, 5.5], [6.137, 3.537, 5.5], [4.603, 6.194, 5.5], [4.603, 0.88, 5.5], [3.069, 3.537, 5.5], [10.738, 11.507, 5.5], [1.536, 0.88, 5.5], [9.204, 8.85, 5.5], [7.671, 11.507, 5.5], [9.217, 7.087, 5.5], [7.684, 9.744, 5.5], [7.684, 4.431, 5.5], [6.15, 7.087, 5.5], [6.15, 1.774, 5.5], [4.616, 4.431, 5.5], [4.616, -0.882, 5.5], [3.082, 1.774, 5.5], [10.751, 9.744, 5.5], [1.548, -0.882, 5.5], [10.754, 4.05, 16.8], [7.968, 4.039, 16.798], [9.806, 1.348, 16.8], [11.76, 6.67, 16.811], [8.955, 6.695, 16.805], [12.768, 9.262, 16.81], [9.963, 9.294, 16.813], [13.776, 11.883, 16.799], [15.574, 9.237, 16.804], [14.724, 14.586, 16.8], [16.562, 11.895, 16.798], [11.688, 2.668, 19.175], [8.906, 2.663, 19.171], [6.13, 2.653, 19.169], [12.67, 5.32, 19.186], [9.876, 5.324, 19.181], [13.663, 7.963, 19.189], [10.866, 7.97, 19.19], [14.653, 10.608, 19.18], [11.858, 10.613, 19.186], [15.623, 13.27, 19.17], [12.841, 13.264, 19.174], [10.8, 3.981, 21.525], [8.012, 3.981, 21.525], [9.824, 1.325, 21.525], [11.776, 6.638, 21.525], [8.988, 6.638, 21.525], [12.752, 9.294, 21.525], [9.964, 9.294, 21.525], [13.728, 11.951, 21.525], [15.541, 9.294, 21.525], [14.704, 14.607, 21.525], [16.517, 11.951, 21.525], [11.706, 2.653, 23.855], [8.918, 2.653, 23.855], [6.129, 2.653, 23.855], [12.682, 5.309, 23.855], [9.894, 5.309, 23.855], [13.658, 7.966, 23.855], [10.87, 7.966, 23.855], [14.634, 10.622, 23.855], [11.846, 10.622, 23.855], [15.61, 13.279, 23.855], [12.822, 13.279, 23.855]]}, "notes_on_the_results": {"warnings": ["By PET-MAD's energies of known phases, these two would react, by 0.59 eV an atom. This is their contact before any new phase has grown."]}, "run_times": ["search of a film's placings with PET-MAD (134 atoms): 66 s on 16 vCPUs (AMD EPYC).", "r²SCAN+rVV10 relaxation of a slab, 5 runs (44 to 134 atoms): 55 to 277 s each on 16 vCPUs (AMD EPYC, Intel Xeon)."]}